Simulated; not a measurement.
{"formula": "Al2SnOCl6", "space_group": "P2_1/c", "property": "band gap", "method": {"name": "HSE06, without phonons or spin–orbit coupling, but for the values that name the coupling", "program": "dft", "known_error": "In our tests on crystals other than halides to which it gave 4 to 6 eV, HSE06 missed 14 measured band gaps by 0.4 eV on average, nearly always too narrow, and 28 edges of absorption by as much, either way."}, "notes": ["HSE06's band edges were sought on its k-mesh, at points where the ground state's bands lie at or near their edges, and where its own levels pointed to a narrower gap. So a place that symmetry doesn't fix is usually taken from those bands, and is only rough.", "The change that spin–orbit coupling makes to the gap is from HSE06 made self-consistent with it.", "HSE06's band edges weren't searched for again with the coupling, so its gap with that may really be narrower.", "Coordinates of k are in the reciprocal axes of the conventional cell."], "caution": "The crystal's structure or ground state is in some doubt; see the notes after the results.", "values": {"band_gap_eV": 4.93, "gap_type": "indirect", "valence_top_at": "near k = (0.25, 0, −0.05)", "conduction_bottom_at": "zone-boundary point k = (0, 0.5, 0.5)", "least_direct_gap_eV": 4.98, "least_direct_gap_at": "zone-boundary point k = (0, 0.5, 0.5)", "band_gap_with_spin_orbit_eV": 4.83, "least_direct_gap_with_spin_orbit_eV": 4.88}, "structure": {"cell": {"a": 9.337, "b": 12.003, "c": 12.432, "beta": 132.04}, "sites": [["Al", "4e", 0.0511, 0.0112, 0.1272], ["Al", "4e", 0.3649, 0.6163, 0.6313], ["Sn", "4e", 0.2279, 0.5219, 0.0191], ["O", "4e", 0.1415, 0.558, 0.5551], ["Cl", "4e", 0.0047, 0.1396, 0.4747], ["Cl", "4e", 0.0608, 0.0908, 0.8037], ["Cl", "4e", 0.2545, 0.1257, 0.2907], ["Cl", "4e", 0.3016, 0.7246, 0.47], ["Cl", "4e", 0.4398, 0.5161, 0.3192], ["Cl", "4e", 0.4953, 0.6869, 0.8358]], "relaxed_in": "r²SCAN+rVV10", "starting_structure": "a measured one from the Crystallography Open Database"}, "ground_state": {"method": "r²SCAN+rVV10", "program": "dft", "energy_above_hull_meV_per_atom": 12, "band_gap_eV": 4.33, "band_gap_with_spin_orbit_eV": 4.23, "magnetic_order": "none"}, "notes_on_the_results": {"notes": ["The remaining notes are on the crystal's structure and ground state.", "The ground state's band edges weren't searched for again with spin–orbit coupling, so its gap with that may be too wide."]}, "run_times": {"this_property": ["HSE06 single point with band energies, 2 runs (40 atoms): 21 s (4 k-points, bands at 1 k-point) and 38 s (6 k-points, bands at 7 k-points) on 32 vCPUs (AMD EPYC).", "HSE06+SOC single point with band energies (40 atoms, 4 k-points, bands at 1 k-point): 78 s on 32 vCPUs (AMD EPYC).", "Together these used 73 vCPU-minutes."]}}